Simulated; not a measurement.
{"formula": "TiVCo", "space_group": "Amm2", "property": "orbital make-up of the electronic states", "method": {"name": "r²SCAN, with Löwdin's projections of the states", "program": "our DFT code", "known_error": "In our tests on 61 crystals, our DFT code and VASP agreed within 0.05 eV on a centre and 1 point on a share nine times in ten, but another choice of orbitals often changes a share by 10 to 60% of itself, and typically moves a centre by 0.1 eV, or by 0.3 for an early metal's d and 0.7 for a metal's p."}, "notes": ["Our DFT code projects the states on free atoms' orbitals, made orthogonal by Löwdin's method, and our own script averages over energy, so counts and shares are approximate.", "A shell's centre is the mean energy of the middle 80% of its filled states, over all its element's atoms, and its marks are the means around their 10% and 90% points. Its count includes its share of the bonds, so a formally empty shell has one too.", "Energies are from the Fermi level, and states are counted down to −12 eV, or −17 for Ti 3d and V 3d. A shell may have gaps between its marks, so its centre is a mean and needn't be a level. Weight in a distant band can pull a mark far out, and the centre too.", "Densities of states are of both spins, and are converged to about 5%, except beside narrow peaks and in dips. Those at the Fermi level are averaged over about 0.1 eV, so beside a steep edge they take in its tail.", "The rest of the states lies in shells that aren't named, such as most elements' outer s, or in no orbital, as between the atoms. Most metals' empty p shells aren't projected on, so their neighbours' counts and shares take in part of that weight.", "The remaining notes are on the crystal's structure and ground state.", "r²SCAN puts the magnetic metals Cr, Fe and Co too low in energy beside many of their compounds, so one that has been made can seem unstable, most of all where that element is among its competing phases."], "structure": {"cell": {"a": 7.747, "b": 4.876, "c": 8.414}, "sites": [["Ti", "4c", 0.1946, 0, 0], ["Ti", "4c", 0.3228, 0, 0.3289], ["V", "4c", 0.2652, 0, 0.6618], ["V", "4d", 0, 0.2429, 0.2604], ["Co", "2a", 0, 0, 0.5034], ["Co", "2b", 0.5, 0, 0.8388], ["Co", "4e", 0.5, 0.24, 0.0785]], "relaxed_in": "r²SCAN", "starting_structure": "a guess, made by putting other elements into a known structure and scaling its cell"}, "values": {"filled_shells": {"Ti 3d": {"electrons_per_atom": 2.9, "centre_eV": -1.66, "lower_mark_eV": -3.7, "upper_mark_eV": -0.3}, "V 3d": {"electrons_per_atom": 4.0, "centre_eV": -1.78, "lower_mark_eV": -3.6, "upper_mark_eV": -0.4}, "Co 3d": {"electrons_per_atom": 7.9, "centre_eV": -2.27, "lower_mark_eV": -3.6, "upper_mark_eV": -0.8}}, "states_at_the_fermi_level_per_eV_per_atom": 0.79, "mean_states_per_eV_per_atom_in_ranges_from_the_fermi_level": {"−1.5 to 0 eV": 1.26, "−0.3 to 0 eV": 0.94, "0 to 0.3 eV": 0.93, "0 to 1.5 eV": 1.2}, "shares_at_the_fermi_level_percent": {"Ti 3d": 32, "V 3d": 30, "Co 3d": 27, "the rest": 10}, "states_at_the_fermi_level_per_eV_per_atom_of_its_element": {"Ti 3d": 0.76, "V 3d": 0.72, "Co 3d": 0.64}}, "ground_state": {"method": "r²SCAN", "program": "our DFT code", "energy_above_hull_meV_per_atom": 91, "magnetic_order": "none"}, "notes_on_the_results": {"notes": ["Within 1.5 eV of the Fermi level the density of states, per eV and atom and averaged over about 0.1 eV, is highest (1.49) at −1.45 eV. Within 1.5 eV of the Fermi level it is lowest (0.78) at +0.05 eV."]}, "run_times": {"this_property": ["Our DFT code, r²SCAN single point with density of states (12 atoms, 405 k-points, 2,304-point k-mesh for the density of states): 77 s on 16 vCPUs (Intel Xeon)."]}}